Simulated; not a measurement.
{"formula": "AuGe2SiP4", "space_group": "Fmm2", "property": "relaxed structure and formation energy", "method": {"name": "r²SCAN", "program": "dft", "known_error": "On compounds other than oxides and halides in our tests, it missed measured formation enthalpies by 0.06 eV per atom and volumes by 1.6% on average. Its competing phases and elements may have used any of our builds. Put on one zero, their energies agreed within 0.13 meV per atom in nine of ten, but about one magnetic run in fifty ended in another state."}, "notes": ["A learned potential took the relaxation's first steps, and DFT finished it. No distortion of lower symmetry was looked for, except any that an order of spins or orbitals brings, so the crystal may be unstable against one.", "The values with spin–orbit coupling rest on a further run, with no atom moved. All the others leave it out.", "The hull is built from a list of measured and predicted phases of these elements, in the same method. Most of those were relaxed by a learned potential and then loosely by DFT, which in a few left the potential's cell as it was.", "In our tests the cohesive energies of 22 transition metals missed by 0.4 eV per atom on average, and a compound carries its elements' errors in proportion.", "The states at the Fermi level are averaged over about 0.1 eV.", "A label such as P1 counts that element's sites, in the structure's order.", "Our list of phases has no other structure of this formula, so none was compared."], "values": {"formation_energy_eV_per_atom": -0.037, "energy_above_hull_meV_per_atom": 97, "cohesive_energy_eV_per_atom": 3.71, "band_gap_eV": 0.0, "states_at_fermi_level_per_eV_per_atom": 0.18, "unenhanced_sommerfeld_coefficient_mJ_per_K2_per_mol_of_atoms": 0.42, "density_g_per_cm3": 5.1, "volume_Å3_per_atom": 20.12, "magnetic_order": "none", "formation_energy_with_spin_orbit_eV_per_atom": -0.042, "band_gap_with_spin_orbit_eV": 0.0, "states_at_fermi_level_with_spin_orbit_per_eV_per_atom": 0.18, "dimensions_of_bonding": 3, "is_polar": true, "nearest_neighbours_Å": {"Si–P": 2.25, "Ge–P": 2.37, "Au–P": 2.41}, "neighbours": {"Au": "4 P (2 at 2.41 and 2 at 2.44 Å) [AuP₄ tetrahedron, angles 105 to 123°]", "Ge": "4 P (2 at 2.37 and 2 at 2.39 Å) [GeP₄ tetrahedron, angles 106 to 120°]", "Si": "4 P (2 at 2.25 and 2 at 2.29 Å) [SiP₄ tetrahedron, angles 108 to 117°]", "P1": "1 Si at 2.29 Å, 2 Ge at 2.39 Å and 1 Au at 2.44 Å", "P2": "1 Si at 2.25 Å, 2 Ge at 2.37 Å and 1 Au at 2.41 Å"}, "shortest_distances_of_other_pairs_Å": {"Ge–Si": 3.75, "Au–Ge": 3.78, "Ge–Ge": 3.83, "Au–Si": 3.83}, "lowest_mixture_of_other_formulas": [{"formula": "SiP2", "space_group": "Pbam", "share_of_atoms": 0.375, "formation_energy_eV_per_atom": -0.158, "structure_is_from": "the Materials Project"}, {"formula": "AuGeP", "space_group": "Cc", "share_of_atoms": 0.375, "formation_energy_eV_per_atom": -0.181, "structure_is_from": "our own calculations"}, {"formula": "GeP", "space_group": "C2/m", "share_of_atoms": 0.25, "formation_energy_eV_per_atom": -0.024, "structure_is_from": "the Materials Project"}], "energy_above_that_mixture_meV_per_atom": 97}, "structure": {"cell": {"a": 7.658, "b": 8.197, "c": 10.26}, "sites": [["Au", "4a", 0, 0, 0], ["Ge", "8b", 0.25, 0.25, 0.2473], ["Si", "4a", 0, 0, 0.5044], ["P", "8c", 0, 0.2376, 0.3871], ["P", "8d", 0.239, 0, 0.632]], "relaxed_in": "r²SCAN", "before_relaxation": {"source": "a calculated one from the Alexandria database", "space_group": "Fmm2", "cell": {"a": 7.771, "b": 8.242, "c": 10.394}, "sites": [["Au", "4a", 0, 0, 0], ["Ge", "8b", 0.25, 0.25, 0.2472], ["Si", "4a", 0, 0, 0.5028], ["P", "8c", 0, 0.2373, 0.3859], ["P", "8d", 0.2378, 0, 0.6289]]}}, "notes_on_the_results": {"notes": ["Through its 4 P, Au shares corners with 8 Ge and 4 Si. Through its 4 P, Ge shares corners with 4 Au, 4 Ge (Ge–P–Ge 106 to 120°) and 4 Si. Through its 4 P, Si shares corners with 4 Au and 8 Ge.", "The formation energy is relative to fcc Au, diamond Ge, diamond Si and black P (measured enthalpies usually start from red P or else from white P, which lies higher).", "No moments survive from a start with parallel spins."]}, "run_times": {"relaxation_and_ground_state": ["The learned potential PET-MAD, first guess at the structure, which DFT may not use (8 atoms): 15 s on 4 vCPUs (AMD EPYC).", "r²SCAN single point, 4 runs (8 atoms): from 12 s (200 k-points, light settings) to 33 s (600 k-points) on 4 vCPUs (Intel Xeon), summing to 83 s.", "r²SCAN relaxation (8 atoms, 245 k-points, 8 steps): 16 s on 16 vCPUs (Intel Xeon).", "r²SCAN single point with band energies (8 atoms, 288 k-points, bands at 254 k-points): 21 s on 16 vCPUs (Intel Xeon).", "r²SCAN single point with density of states (8 atoms, 5×5×5 k-mesh, 10×10×10 k-mesh for the density of states): 30 s on 4 vCPUs (Intel Xeon).", "r²SCAN+SOC single point with density of states (8 atoms, 5×5×5 k-mesh, 10×10×10 k-mesh for the density of states): 45 s on 16 vCPUs (Intel Xeon).", "Together these used 30 vCPU-minutes."]}}